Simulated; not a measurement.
{"formula": "ZnBeS2", "space_group": "R3m", "property": "infrared spectrum", "method": {"name": "r²SCAN, from the harmonic vibrations at Γ and the Born charges", "program": "dft", "known_error": "In our tests of r²SCAN on 200 measured infrared and Raman lines of 41 crystals, half of the frequencies were within 1.6% and nine in ten within 7%, soft ones worst, but no intensity was compared with a measurement."}, "notes": ["By symmetry, the optical modes are 3A1 + 3E, seen in both Raman and infrared spectra.", "Only a few kinds of bond are examined in naming a mode's motion, so it may also stretch others.", "The lines are at their harmonic, transverse frequencies. Stability away from Γ wasn't calculated. Intensities are areas, averaged over directions and for a mole of the formula as it's written. A relative one has the largest as 100. Brackets give the direction of the field that is absorbed. Only the main shares of the kinetic energy are given.", "The remaining notes are on the crystal's structure and ground state.", "The gap in r²SCAN is typically 20 to 30% too narrow, by our tests."], "structure": {"cell": {"a": 3.629, "c": 17.867}, "sites": [["Zn", "3a", 0, 0, 0], ["Be", "3a", 0, 0, 0.4994], ["S", "3a", 0, 0, 0.1297], ["S", "3a", 0, 0, 0.6162]], "relaxed_in": "r²SCAN", "starting_structure": "a calculated one from the Materials Project"}, "values": {"infrared_active_lines": 6, "strongest_line_cm-1": 443, "its_intensity_km_per_mol": 988, "total_intensity_km_per_mol": 1841, "highest_polar_longitudinal_frequency_cm-1": 633, "lines": [{"frequency_cm-1": 115, "symmetry": "E (⊥ c)", "relative_intensity": 1, "raman_active": true, "kinetic_energy": "S 60%, Zn 26%"}, {"frequency_cm-1": 269, "symmetry": "A1 (∥ c)", "relative_intensity": 13, "raman_active": true, "kinetic_energy": "Zn 52%, S 45%"}, {"frequency_cm-1": 317, "symmetry": "E (⊥ c)", "relative_intensity": 22, "raman_active": true, "kinetic_energy": "S 73%, Zn 27%"}, {"frequency_cm-1": 361, "symmetry": "A1 (∥ c)", "relative_intensity": 0, "raman_active": true, "kinetic_energy": "S 98%"}, {"frequency_cm-1": 443, "symmetry": "E (⊥ c)", "relative_intensity": 100, "raman_active": true, "kinetic_energy": "Be 80%, S 20%", "motion": "stretches Be–S"}, {"frequency_cm-1": 572, "symmetry": "A1 (∥ c)", "relative_intensity": 49, "raman_active": true, "kinetic_energy": "Be 89%", "motion": "stretches Be–S"}]}, "ground_state": {"method": "r²SCAN", "program": "dft", "energy_above_hull_meV_per_atom": 51, "magnetic_order": "none"}, "notes_on_the_results": {"notes": ["The Born charges, as means over directions and each element's atoms, are 1.87 for Zn, 1.81 for Be and −1.84 for S."]}, "run_times": {"this_property": ["r²SCAN DFPT Γ-point phonons, permittivity and Born charges with their ground state (4 atoms, 196 k-points, further k-points of its own for the field's response): 4 s on one H100 GPU."]}}